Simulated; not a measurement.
{"layers_of": "ZrCp", "formula": "ZrC5H5", "series": "Only the coverage changes.", "abbreviations": {"Cp": "cyclopentadienyl, C5H5"}, "face": "ZrSi₂(021)", "about": "Part of a network of reactions for the thermal atomic layer deposition of ZrSi2 on itself. The slab was cut from the crystal at rev-vdW-DF2's lattice (a = 3.698, b = 14.789, c = 3.674 Å), and is 8.9 Å thick, with its lowest 56% of atoms held and Si outermost. In rev-vdW-DF2 it had the lowest surface energy, by only 2.8%, of 36 endings of 9 low-index faces that aren't polar, each in its smallest cell, at chemical potentials midway between those of the film's equilibria with its two neighbouring solids. In rev-vdW-DF2's tests of this slab with Cl, CO and an adatom, a finer k-mesh than the energies' moved an energy of adsorption by up to 0.02 eV (1.3%), a wider cell (where the site was the same) by 0.03 eV (2.3%), and more held layers by 0.10 eV (7.1%), where the percentages are of those energies' mean size. By rev-vdW-DF2's static energies this ending would take up more Si even at the film's Si-poor limit, so a lone fragment here binds to a face that would probably be partly covered.", "method": "Plane-wave PAW DFT in our DFT code. rev-vdW-DF2 made the structures and vibrations, from starts that learned potentials proposed, and r²SCAN+rVV10, optB88-vdW and RPBE are single points on those structures. optB88-vdW is close kin to rev-vdW-DF2, so their agreement shows little. RPBE has no dispersion, so it binds large fragments too weakly, to the slab and to each other. A star marks what is adsorbed. Energies are electronic, with no zero-point energy unless they say so. PET-MAD ran with D3 dispersion. The slab is Zr30Si60, with its lowest 50 atoms held, in a cell of 1.53 nm² by 30 Å, with a dipole correction. Its k-mesh is 2×2 shifted for structures and 2×2 shifted for energies, which are extrapolated from a Gaussian smearing of 0.2 eV. Each energy had a search for lower electronic states. rev-vdW-DF2's also tested for a magnet, and the other methods have spin only where it found one. Each layer is the lowest that was found with every copy whole and touching the slab, and with no atom of the slab over about 1.8 Å from its site. It has to repeat with the cell, so an order that doesn't fit is missed. Copies may not come within bonding distance, of about 1.25 single bonds, except by metal, Si or B atoms, or as bare P. Nothing here tests a layer against breaking up, or against a compound of the film. The cell holds only a few copies, and some counts can't pack evenly in it. So where the binding jumps, and by how much, depends on the cell as well as on the ligand. ", "known_errors": ["Against 9 binding energies of H, O and small molecules on Ru, Rh and Ir, derived from measurements, the mean absolute error was 0.33 eV (29% of the mean size) in rev-vdW-DF2, 0.49 (43%) in r²SCAN+rVV10, 0.33 (29%) in optB88-vdW and 0.29 (25%) in RPBE. In rev-vdW-DF2, all of them were too strong. RPBE's error is mostly that of NH₃ and two alkanes, which it binds too weakly or not at all. In rev-vdW-DF2, 7 differences between them of over 0.2 eV (0.61 on average) were 25% off, and 100% had the right sign. So rev-vdW-DF2 missed our pass mark (0.2 eV and 25%, with differences under 50% off and 85% right in sign). Trends between faces are barely tested. No measured case had a halogen, a precursor or a large ligand, or was on Mo or a compound.", "Against the 7 densest layers seen in vacuum on Ru and Rh, the mean absolute error was 0.10 of a layer (17% of the mean size) in rev-vdW-DF2, 0.14 (23%) in r²SCAN+rVV10, 0.10 (17%) in optB88-vdW and 0.08 (14%) in RPBE. Ours end where one more molecule binds by under 30 kT, partly at assumed temperatures, and Cl's and Br's were 56% and 31% too dense in rev-vdW-DF2, though slow sticking may limit the measured ones. Against 2 measured falls of binding with coverage on Ru, the mean absolute error was 0.18 eV (41% of the mean size) in rev-vdW-DF2, 0.15 (34%) in r²SCAN+rVV10, 0.18 (40%) in optB88-vdW and 0.07 (16%) in RPBE. So rev-vdW-DF2 met our pass mark (20% in the layers, and 0.2 eV and 50% in the falls). No measured case was of a large ligand, or on Mo or a compound.", "For 42 random fragments and faces, a search twice as long from another seed differed by 0.010 eV a copy on average over 216 counts (4% of their mean change with coverage), and 0.24 at worst, where no atom of the slab had moved by over 0.8 Å. Where one had, it was 0.037 eV a copy on average over 69 counts (11% of their mean change with coverage), and 0.23 at worst.", "In 54 random cases with no spin in the narrower cells, VASP's r²SCAN+rVV10 gave the changes in a copy's mean energy with coverage within 0.011 eV of this program's on average (2.4% of their mean size), and 0.05 eV at worst."], "search": "At each count the learned potential PET-MAD began 48 to 96 relaxations, of ordered and random arrangements and of changes to the lowest. Another learned potential also ranked the lowest, with short anneals. DFT relaxed up to 4 of each count, and a lower one may exist.", "reaction": "Zr(solid) + 5 CH4(g) → Zr(Cp)* + 7.5 H2(g)", "how_to_read": "A further copy's energy is the mean for those added since the row before. Structures have z from the clean slab's highest atom, and leave out H. Distances between copies leave out H.", "clean_face_in_rev-vdW-DF2": {"sides_Å": [[12.39, 0.0], [-1.39, 12.32]], "repeats_of_its_smallest_cell": 5, "work_function_eV": 4.93, "highest_atoms_Å": "Si 3.55 12.30 -2.34; Si 2.19 2.45 -2.34; Si 6.31 9.84 -2.34; Si 9.07 7.37 -2.34; Si 11.82 4.91 -2.34; Si 9.48 2.29 -1.92; Si 6.72 4.75 -1.92; Si 10.84 12.14 -1.92; Si 1.21 9.68 -1.92; Si 3.97 7.21 -1.92; Zr 7.64 0.22 -1.28; Zr 4.88 2.69 -1.28; Zr 9.00 10.07 -1.28; Zr -0.64 7.61 -1.28; Zr 2.12 5.15 -1.28; Zr 3.89 9.91 -1.06; Zr 2.53 0.06 -1.06; Zr 6.65 7.45 -1.06; Zr 9.41 4.98 -1.06; Zr -0.23 2.52 -1.06; Si 7.63 2.99 -0.41; Si 4.87 5.46 -0.41; Si 10.39 0.53 -0.41; Si -0.64 10.38 -0.41; Si 2.12 7.92 -0.41; Si 5.10 0.16 0.00; Si 2.35 2.63 0.00; Si 6.47 10.02 0.00; Si 9.23 7.55 0.00; Si -0.41 5.09 0.00"}, "layers": [{"copies": 1, "per_nm²": 0.7, "each_further_copy_eV": {"rev-vdW-DF2": 2.78, "r²SCAN+rVV10": 3.26, "optB88-vdW": 2.77, "RPBE": 3.99, "range": "1.22 eV, 38% of their mean size (0.49 eV without RPBE)", "signs": "agree"}, "in_rev-vdW-DF2": {"copies_by_their_bonds": {"Zr to 4 Si and 2 Zr": 1}, "bonds_to_the_slab_Å": {"Zr–Si": "2.65 to 3.15", "Zr–Zr": "3.13 to 3.14"}, "mean_bader_charge_e": 0.94, "work_function_eV": 4.57, "largest_move_of_a_slab_atom_Å": 0.16, "structure_Å": "Zr 7.09 5.17 0.85; C 8.27 4.91 3.04; C 7.18 3.98 3.03; C 5.97 4.73 3.03; C 6.31 6.12 3.05; C 7.72 6.22 3.05"}}, {"copies": 2, "per_nm²": 1.3, "each_further_copy_eV": {"rev-vdW-DF2": 2.81, "r²SCAN+rVV10": 3.29, "optB88-vdW": 2.79, "RPBE": 4.04, "range": "1.25 eV, 39% of their mean size (0.50 eV without RPBE)", "signs": "agree"}, "mean_of_all_copies_eV": {"rev-vdW-DF2": 2.79, "r²SCAN+rVV10": 3.27, "optB88-vdW": 2.78, "RPBE": 4.02}, "in_rev-vdW-DF2": {"copies_by_their_bonds": {"Zr to 4 Si and 2 Zr": 2}, "bonds_to_the_slab_Å": {"Zr–Si": "2.66 to 3.16", "Zr–Zr": "3.13 to 3.14"}, "to_the_nearest_other_copy_Å": "5.16", "mean_bader_charge_e": 0.91, "work_function_eV": 4.35, "largest_move_of_a_slab_atom_Å": 0.15, "structure_Å": "Zr 1.58 10.09 0.86; C 0.60 10.84 3.06; C 0.58 9.42 3.05; C 1.93 8.96 3.05; C 2.78 10.09 3.04; C 1.96 11.26 3.05; Zr 7.09 5.17 0.86; C 6.11 5.94 3.05; C 6.08 4.51 3.05; C 7.43 4.05 3.06; C 8.29 5.18 3.05; C 7.47 6.35 3.04"}}, {"copies": 3, "per_nm²": 2.0, "each_further_copy_eV": {"rev-vdW-DF2": 3.03, "r²SCAN+rVV10": 3.57, "optB88-vdW": 3.0, "RPBE": 4.55, "range": "1.55 eV, 44% of their mean size (0.57 eV without RPBE)", "signs": "agree"}, "mean_of_all_copies_eV": {"rev-vdW-DF2": 2.87, "r²SCAN+rVV10": 3.37, "optB88-vdW": 2.86, "RPBE": 4.2}, "in_rev-vdW-DF2": {"copies_by_their_bonds": {"Zr to 4 Si and 2 Zr": 3}, "bonds_to_the_slab_Å": {"Zr–Si": "2.65 to 3.19", "Zr–Zr": "3.10 to 3.20"}, "to_the_nearest_other_copy_Å": "3.46 to 4.31", "mean_bader_charge_e": 0.87, "work_function_eV": 4.18, "largest_move_of_a_slab_atom_Å": 0.25, "structure_Å": "Zr 1.58 10.11 0.87; C 0.85 9.17 3.09; C 0.36 10.51 3.03; C 1.48 11.39 3.02; C 2.66 10.59 3.08; C 2.27 9.23 3.12; Zr 9.94 2.65 0.92; C 9.32 2.01 3.23; C 10.07 3.22 3.34; C 11.41 2.93 2.96; C 11.49 1.56 2.61; C 10.20 0.99 2.78; Zr 7.06 5.28 0.91; C 6.98 4.78 3.35; C 5.64 5.08 2.98; C 5.58 6.46 2.62; C 6.88 7.00 2.75; C 7.75 5.97 3.20"}}, {"copies": 4, "per_nm²": 2.6, "each_further_copy_eV": {"rev-vdW-DF2": 3.67, "r²SCAN+rVV10": 4.15, "optB88-vdW": 3.6, "RPBE": 5.45, "range": "1.85 eV, 44% of their mean size (0.55 eV without RPBE)", "signs": "agree"}, "mean_of_all_copies_eV": {"rev-vdW-DF2": 3.07, "r²SCAN+rVV10": 3.57, "optB88-vdW": 3.04, "RPBE": 4.51}, "in_rev-vdW-DF2": {"copies_by_their_bonds": {"Zr to 4 Si and 2 Zr": 3, "Zr to 2 Si and 1 Zr": 1}, "bonds_to_the_slab_Å": {"Zr–Si": "2.66 to 3.03", "Zr–Zr": "3.09 to 3.36"}, "to_the_nearest_other_copy_Å": "2.99 to 3.23", "contacts_of_bonding_length_between_copies": {"Zr–Zr": 2}, "mean_bader_charge_e": 0.76, "work_function_eV": 3.77, "largest_move_of_a_slab_atom_Å": 0.29, "structure_Å": "Zr 1.72 10.27 0.92; C 0.86 10.50 3.25; C 1.44 11.76 2.97; C 2.85 11.58 2.85; C 3.14 10.21 3.04; C 1.92 9.53 3.29; Zr 9.95 2.69 0.91; C 9.21 2.09 3.19; C 10.11 3.21 3.33; C 11.42 2.73 3.01; C 11.32 1.38 2.63; C 9.96 0.98 2.76; Zr 7.06 5.28 0.91; C 7.57 5.65 3.29; C 6.63 4.56 3.24; C 5.39 5.06 2.79; C 5.53 6.47 2.59; C 6.85 6.84 2.91; Zr 10.23 5.89 1.93; C 10.57 7.99 3.25; C 11.73 7.76 2.46; C 12.40 6.61 2.95; C 11.65 6.11 4.04; C 10.52 6.97 4.23"}}, {"copies": 5, "per_nm²": 3.3, "each_further_copy_eV": {"rev-vdW-DF2": 4.49, "r²SCAN+rVV10": 4.97, "optB88-vdW": 4.41, "RPBE": 6.34, "range": "1.93 eV, 38% of their mean size (0.56 eV without RPBE)", "signs": "agree"}, "mean_of_all_copies_eV": {"rev-vdW-DF2": 3.36, "r²SCAN+rVV10": 3.85, "optB88-vdW": 3.31, "RPBE": 4.87}, "in_rev-vdW-DF2": {"copies_by_their_bonds": {"Zr to 4 Si and 2 Zr": 3, "Zr to 2 Si and 1 Zr": 2}, "bonds_to_the_slab_Å": {"Zr–Si": "2.64 to 3.13", "Zr–Zr": "3.07 to 3.36"}, "to_the_nearest_other_copy_Å": "2.71 to 3.11", "contacts_of_bonding_length_between_copies": {"Zr–Zr": 3, "C–Zr": 1}, "mean_bader_charge_e": 0.7, "work_function_eV": 3.54, "largest_move_of_a_slab_atom_Å": 0.29, "structure_Å": "Zr 3.28 1.04 1.96; C 3.42 3.35 2.98; C 3.17 2.50 4.08; C 4.26 1.61 4.23; C 5.22 1.93 3.23; C 4.69 2.99 2.45; Zr 4.77 10.52 1.89; C 6.42 9.63 3.61; C 5.35 10.17 4.38; C 5.30 11.56 4.16; C 6.35 11.90 3.25; C 7.05 10.71 2.93; Zr 1.64 10.04 1.02; C 0.72 9.83 3.38; C 2.11 10.07 3.53; C 2.80 8.96 2.92; C 1.80 8.03 2.47; C 0.53 8.57 2.76; Zr 7.29 5.27 0.96; C 8.40 4.32 3.06; C 7.09 4.70 3.46; C 6.98 6.11 3.34; C 8.24 6.61 2.90; C 9.12 5.50 2.72; Zr 12.61 0.41 0.89; C 11.36 1.96 2.48; C 12.69 2.00 2.93; C 13.08 0.69 3.34; C 11.93 -0.16 3.19; C 10.88 0.63 2.66"}}, {"copies": 6, "per_nm²": 3.9, "each_further_copy_eV": {"rev-vdW-DF2": 4.71, "r²SCAN+rVV10": 5.23, "optB88-vdW": 4.62, "RPBE": 6.8, "range": "2.18 eV, 41% of their mean size (0.61 eV without RPBE)", "signs": "agree"}, "mean_of_all_copies_eV": {"rev-vdW-DF2": 3.58, "r²SCAN+rVV10": 4.08, "optB88-vdW": 3.53, "RPBE": 5.2}, "in_rev-vdW-DF2": {"copies_by_their_bonds": {"Zr to 2 Si and 1 Zr": 2, "Zr to 2 Si and 2 Zr": 2, "Zr to 4 Si and 3 Zr": 1, "Zr to 4 Si and 2 Zr": 1}, "bonds_to_the_slab_Å": {"Zr–Si": "2.60 to 3.21", "Zr–Zr": "3.10 to 3.84"}, "to_the_nearest_other_copy_Å": "2.42 to 3.31", "contacts_of_bonding_length_between_copies": {"C–Zr": 4, "Zr–Zr": 4, "H–Zr": 4}, "mean_bader_charge_e": 0.65, "work_function_eV": 3.52, "largest_move_of_a_slab_atom_Å": 0.27, "structure_Å": "Zr 4.14 7.62 0.89; C 4.16 7.65 3.40; C 3.02 6.91 2.91; C 2.13 7.87 2.31; C 2.76 9.15 2.35; C 3.99 9.00 3.03; Zr 12.77 3.66 1.91; C 12.42 4.19 4.42; C 12.52 5.44 3.77; C 11.42 5.57 2.88; C 10.63 4.38 2.99; C 11.24 3.54 3.96; Zr 6.67 1.67 1.67; C 8.87 1.44 2.78; C 8.08 2.16 3.71; C 7.04 1.31 4.16; C 7.18 0.06 3.51; C 8.32 0.14 2.65; Zr 7.43 8.04 1.76; C 8.36 9.46 3.58; C 9.30 8.41 3.38; C 8.69 7.20 3.83; C 7.40 7.52 4.32; C 7.20 8.91 4.17; Zr -1.09 12.59 0.92; C 0.57 12.56 2.80; C -0.51 13.46 3.15; C -1.68 12.66 3.36; C -1.33 11.32 3.11; C 0.04 11.26 2.77; Zr 3.48 4.50 1.75; C 3.80 2.97 3.79; C 4.61 2.62 2.67; C 5.58 3.68 2.48; C 5.36 4.64 3.49; C 4.25 4.22 4.27"}}, {"copies": 7, "per_nm²": 4.6, "each_further_copy_eV": {"rev-vdW-DF2": 5.95, "r²SCAN+rVV10": 6.54, "optB88-vdW": 5.84, "RPBE": 7.89, "range": "2.05 eV, 31% of their mean size (0.70 eV without RPBE)", "signs": "agree"}, "mean_of_all_copies_eV": {"rev-vdW-DF2": 3.92, "r²SCAN+rVV10": 4.43, "optB88-vdW": 3.86, "RPBE": 5.58}, "in_rev-vdW-DF2": {"copies_by_their_bonds": {"Zr to 2 Si and 2 Zr": 6, "Zr to 3 Si and 3 Zr": 1}, "bonds_to_the_slab_Å": {"Zr–Si": "2.58 to 3.00", "Zr–Zr": "3.20 to 3.81"}, "to_the_nearest_other_copy_Å": "2.40 to 2.74", "contacts_of_bonding_length_between_copies": {"Zr–Zr": 7, "H–Zr": 2, "C–Zr": 8}, "mean_bader_charge_e": 0.57, "work_function_eV": 3.45, "largest_move_of_a_slab_atom_Å": 0.22, "structure_Å": "Zr 10.41 5.91 1.85; C 9.70 3.56 2.19; C 10.61 3.83 3.25; C 9.99 4.77 4.11; C 8.72 5.10 3.59; C 8.53 4.33 2.40; Zr 2.16 13.57 1.84; C 1.34 12.79 4.11; C 0.21 13.12 3.32; C 0.14 12.21 2.23; C 1.24 11.32 2.34; C 1.98 11.68 3.50; Zr 4.23 7.39 1.02; C 5.86 8.23 2.74; C 6.41 7.10 2.08; C 5.67 5.96 2.53; C 4.65 6.41 3.41; C 4.76 7.83 3.51; Zr 1.01 6.84 1.73; C -0.59 7.25 3.56; C 0.36 6.29 4.12; C 1.62 6.91 4.24; C 1.54 8.24 3.76; C 0.20 8.49 3.33; Zr 7.84 11.52 1.84; C 5.59 11.85 2.88; C 6.33 11.27 3.94; C 7.35 12.18 4.30; C 7.24 13.32 3.49; C 6.14 13.13 2.60; Zr 3.51 4.58 1.57; C 5.38 2.78 4.45; C 4.67 3.19 5.57; C 3.37 3.61 5.17; C 3.28 3.49 3.77; C 4.53 2.88 3.30; Zr 11.01 8.97 1.51; C 9.89 10.68 3.04; C 8.96 9.57 2.97; C 8.83 9.06 4.29; C 9.66 9.80 5.14; C 10.30 10.81 4.39"}}, {"copies": 8, "per_nm²": 5.2, "each_further_copy_eV": {"rev-vdW-DF2": 5.48, "r²SCAN+rVV10": 6.03, "optB88-vdW": 5.47, "RPBE": 8.31, "range": "2.84 eV, 45% of their mean size (0.56 eV without RPBE)", "signs": "agree"}, "mean_of_all_copies_eV": {"rev-vdW-DF2": 4.12, "r²SCAN+rVV10": 4.63, "optB88-vdW": 4.06, "RPBE": 5.92}, "in_rev-vdW-DF2": {"copies_by_their_bonds": {"Zr to 2 Si and 2 Zr": 5, "Zr to 2 Si and 1 Zr": 1, "Zr to 4 Si and 2 Zr": 1, "Zr to 3 Si and 3 Zr": 1}, "bonds_to_the_slab_Å": {"Zr–Si": "2.63 to 2.98", "Zr–Zr": "3.09 to 3.85"}, "to_the_nearest_other_copy_Å": "2.45 to 2.85", "contacts_of_bonding_length_between_copies": {"Zr–Zr": 11, "H–Zr": 2, "C–Zr": 10}, "mean_bader_charge_e": 0.56, "work_function_eV": 3.7, "largest_move_of_a_slab_atom_Å": 0.26, "structure_Å": "Zr 10.39 5.91 1.96; C 9.26 3.76 2.41; C 9.99 4.02 3.60; C 9.41 5.15 4.23; C 8.33 5.59 3.44; C 8.23 4.73 2.31; Zr 12.72 0.38 0.97; C 12.31 1.94 2.89; C 12.02 1.29 4.14; C 12.61 2.01 5.18; C 13.23 3.16 4.61; C 13.05 3.13 3.23; Zr 2.30 13.31 1.94; C 2.72 12.06 4.11; C 1.36 12.47 4.08; C 0.72 11.80 2.99; C 1.68 10.93 2.39; C 2.90 11.10 3.07; Zr 4.07 7.32 1.00; C 5.67 8.29 2.67; C 6.18 7.10 2.08; C 5.41 6.00 2.60; C 4.42 6.54 3.47; C 4.57 7.95 3.48; Zr 0.89 6.90 1.68; C -0.92 7.47 3.53; C -0.15 6.25 3.87; C 1.21 6.63 4.10; C 1.37 8.00 3.84; C 0.12 8.53 3.38; Zr 8.04 11.32 1.88; C 5.83 12.05 2.65; C 6.34 11.40 3.79; C 7.47 12.13 4.24; C 7.65 13.23 3.38; C 6.62 13.20 2.40; Zr 3.49 4.44 1.57; C 6.15 2.76 3.99; C 5.52 3.17 5.17; C 4.15 3.32 4.92; C 3.91 3.08 3.54; C 5.19 2.64 2.96; Zr 10.88 9.01 1.62; C 9.79 10.20 3.42; C 8.66 9.32 3.23; C 8.31 8.83 4.51; C 9.19 9.38 5.46; C 10.08 10.25 4.81"}}, {"copies": 10, "per_nm²": 6.6, "each_further_copy_eV": {"rev-vdW-DF2": 8.62, "r²SCAN+rVV10": 9.32, "optB88-vdW": 8.74, "RPBE": 11.08, "range": "2.46 eV, 26% of their mean size (0.70 eV without RPBE)", "signs": "agree"}, "mean_of_all_copies_eV": {"rev-vdW-DF2": 5.02, "r²SCAN+rVV10": 5.57, "optB88-vdW": 5.0, "RPBE": 6.95}, "in_rev-vdW-DF2": {"copies_by_their_bonds": {"Zr to 2 Si and 2 Zr": 6, "Zr to 2 Si and 1 Zr": 3, "C to 1 Zr; H to 1 Zr; Zr to 3 Si and 2 Zr": 1}, "bonds_to_the_slab_Å": {"C–Zr": "2.57", "H–Zr": "2.12", "Zr–Si": "2.61 to 3.35", "Zr–Zr": "3.16 to 3.69"}, "to_the_nearest_other_copy_Å": "2.26 to 2.56", "contacts_of_bonding_length_between_copies": {"Zr–Zr": 16, "C–Zr": 19, "H–Zr": 14}, "mean_bader_charge_e": 0.48, "work_function_eV": 3.85, "largest_move_of_a_slab_atom_Å": 0.24, "structure_Å": "Zr 1.02 6.82 1.76; C 1.70 5.37 3.58; C 2.07 5.60 5.00; C 0.95 5.63 5.80; C -0.20 5.43 5.00; C 0.23 5.29 3.67; Zr -1.84 9.20 1.60; C -1.15 7.91 3.34; C 0.15 8.65 3.25; C 0.45 8.89 4.67; C -0.52 8.37 5.48; C -1.49 7.73 4.70; Zr 7.98 11.54 1.65; C 8.83 10.03 3.33; C 10.00 10.93 3.11; C 10.44 11.42 4.36; C 9.64 10.85 5.36; C 8.68 10.04 4.79; Zr 6.62 1.84 1.57; C 7.58 0.12 3.21; C 8.94 0.62 3.47; C 9.08 0.81 4.85; C 7.92 0.32 5.49; C 7.05 -0.15 4.51; Zr 3.65 4.30 1.71; C 5.81 3.88 2.13; C 5.65 5.28 2.57; C 4.90 5.28 3.78; C 4.55 3.98 4.12; C 5.05 3.04 3.11; Zr 2.00 13.65 2.09; C 1.92 13.34 6.54; C 0.97 12.38 6.09; C 1.37 11.92 4.84; C 2.54 12.64 4.44; C 2.89 13.49 5.55; Zr 0.80 3.51 2.14; C 0.40 2.55 4.46; C -0.76 2.35 3.67; C -0.41 1.51 2.58; C 0.97 1.17 2.71; C 1.46 1.83 3.89; Zr 7.67 5.10 1.36; C 8.17 4.65 3.80; C 8.39 3.44 3.10; C 9.44 3.63 2.16; C 9.85 4.98 2.28; C 9.08 5.60 3.29; Zr 7.45 8.57 1.95; C 6.25 8.04 6.28; C 5.52 8.89 5.42; C 5.91 8.61 4.10; C 6.92 7.61 4.14; C 7.11 7.25 5.51; Zr 1.57 9.65 1.37; C 3.09 9.76 3.51; C 2.95 8.36 3.32; C 3.37 8.05 2.01; C 3.85 9.28 1.39; C 3.74 10.30 2.39"}}], "denser_layers": "The search stopped once further copies bound over 3.5 eV more weakly than a lone one on PET-MAD. Beyond 8 in the cell further copies bind over 3.5 eV more weakly than a lone one in rev-vdW-DF2, so those rows are forced packings. A real layer may saturate well before that.", "unevenness": "In rev-vdW-DF2 these counts lie above patches of a thinner and a denser layer: 7 (0.23 eV a cell). Either the copies gather into islands, or the cell or the search missed a lower arrangement.", "lower_structures": ["In rev-vdW-DF2, with 10 in the cell, a start in which a copy broke up ended 0.33 eV a cell lower, so that layer is at best metastable."], "whether_the_methods_agree_on_further_copies": {"margin_eV": 0.05, "on_each_member's_sign": {"agree": 9, "disagree": 0}, "on_each_pair's_order": {"agree": 34, "disagree": 1, "too_close_to_tell": 1}}, "run_times": ["a search for a fragment's layers with the learned potential PET-MAD (200 atoms): 4,416 s on 16 vCPUs (AMD EPYC).", "anneals by molecular dynamics, and relaxations with a learned potential, and not DFT, 9 runs (101 to 200 atoms): 101 to 147 s each on one shared H100.", "relaxations with a learned potential, and not DFT, 9 runs (101 to 200 atoms): 2 to 4 s each on one shared H100.", "rev-vdW-DF2 relaxation of a slab in our DFT code, 35 runs (90 to 200 atoms): 52 to 2,193 s each on 16 vCPUs (AMD EPYC, Intel Xeon).", "rev-vdW-DF2 single point on a slab in our DFT code, with a search for lower electronic states, 11 runs (90 to 200 atoms): 37 to 1,567 s each on 16 vCPUs (AMD EPYC, Intel Xeon).", "r²SCAN+rVV10 single point on a slab in our DFT code, with a search for lower electronic states, 10 runs (90 to 200 atoms): 161 to 780 s each on 16 vCPUs (AMD EPYC, Intel Xeon).", "optB88-vdW single point on a slab in our DFT code, with a search for lower electronic states, 10 runs (90 to 200 atoms): 37 to 221 s each on 16 vCPUs (AMD EPYC, Intel Xeon).", "RPBE single point on a slab in our DFT code, with a search for lower electronic states, 10 runs (90 to 200 atoms): 39 to 204 s each on 16 vCPUs (AMD EPYC, Intel Xeon)."]}